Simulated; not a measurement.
{"material": "amorphous Sn₂₉In₂₈Al₂₅Zn₁₈ oxide", "nominal_atomic_percent": {"Al": 9.78, "In": 10.96, "O": 60.86, "Sn": 11.35, "Zn": 7.05}, "how_its_cells_were_made": "The learned potential PET-MAD-S 1.6 cooled 6 melts of about 98 atoms (starting temperature 3300 to 4200 K) at 73 to 92 K/ps, with its pressure corrected to DFT's, to 45% of their starting temperature, and then to 300 K in a few ps. VASP, in r²SCAN+rVV10 without spin, then relaxed each glass's atoms and volume at 0 K. Springs kept the hot anions from pairing. So fast a quench leaves more disorder than a real glass has, and the composition may really crystallise or unmix.", "cell": "Number 4 of 6. One cell's values scatter about the glass's.", "atoms_in_the_cell": {"Al": 10, "In": 10, "O": 59, "Sn": 11, "Zn": 7}, "structure": {"method": "A learned potential's quench, last relaxed in r²SCAN+rVV10 by our DFT code.", "cubic_cell_side_angstrom": 10.549, "positions_angstrom": {"Al": [[4.63, 5.77, 9.31], [0.25, 5.8, 1.06], [5.48, 7.99, 1.09], [0.03, 3.97, 6.17], [9.61, 8.88, 8.4], [3.99, 10.1, 2.97], [4.79, 7.61, 6.82], [7.0, 3.9, 9.99], [1.35, 8.12, 2.02], [5.9, 0.12, 0.49]], "In": [[8.92, 0.39, 6.09], [1.2, 0.84, 3.04], [5.81, 0.1, 5.41], [8.81, 10.49, 2.87], [3.28, 7.5, 4.31], [1.02, 1.99, 8.48], [9.93, 2.91, 0.47], [10.39, 6.51, 4.76], [1.92, 4.41, 3.26], [7.63, 6.0, 6.78]], "O": [[5.78, 4.04, 2.97], [2.9, 6.01, 8.74], [7.91, 2.11, 3.76], [8.11, 10.1, 8.13], [0.33, 7.49, 8.48], [9.98, 1.59, 2.18], [6.5, 2.56, 8.95], [5.21, 1.78, 0.8], [5.0, 8.94, 4.21], [7.64, 9.89, 4.7], [1.45, 7.14, 0.53], [0.64, 6.65, 2.78], [5.95, 6.91, 2.42], [9.64, 1.97, 9.2], [5.85, 9.04, 6.81], [9.29, 6.48, 0.41], [7.84, 4.95, 8.87], [3.31, 1.87, 9.13], [5.96, 6.74, 5.44], [1.81, 2.55, 4.06], [6.68, 4.21, 6.15], [5.07, 1.1, 3.66], [3.63, 5.64, 3.41], [1.4, 5.06, 5.33], [3.16, 3.96, 1.4], [5.02, 9.6, 1.57], [7.07, 1.55, 6.47], [6.81, 8.54, 0.04], [0.2, 4.25, 2.02], [2.77, 10.51, 4.53], [1.37, 7.98, 5.12], [9.54, 4.39, 4.69], [9.78, 2.35, 6.38], [10.26, 9.59, 6.95], [2.96, 0.71, 1.95], [1.38, 3.66, 7.39], [1.23, 1.77, 0.13], [4.48, 1.13, 6.77], [3.6, 6.53, 6.12], [4.52, 4.39, 8.08], [0.41, 9.6, 2.0], [8.48, 7.1, 5.11], [5.39, 10.28, 9.35], [0.28, 4.68, 10.07], [8.33, 7.55, 8.21], [4.35, 6.87, 0.29], [9.75, 9.39, 10.07], [9.73, 5.37, 7.03], [3.38, 8.65, 7.63], [7.33, 0.58, 1.43], [2.35, 9.67, 9.82], [5.54, 4.73, 10.5], [1.9, 0.51, 7.26], [2.91, 8.58, 2.62], [10.41, 0.09, 4.54], [4.08, 3.59, 5.69], [5.59, 6.95, 8.3], [7.81, 3.32, 0.9], [8.23, 8.51, 2.58]], "Sn": [[2.14, 7.76, 9.26], [5.51, 2.86, 7.22], [3.22, 2.13, 0.57], [6.96, 7.95, 4.04], [6.67, 8.77, 8.61], [1.3, 9.83, 5.78], [9.62, 5.89, 9.01], [2.88, 4.85, 6.9], [4.76, 5.27, 1.74], [6.51, 2.26, 2.35], [3.6, 0.02, 8.33]], "Zn": [[5.33, 4.89, 4.75], [8.09, 3.08, 5.47], [3.46, 1.89, 4.86], [0.68, 10.38, 0.18], [9.55, 3.19, 3.24], [7.96, 1.41, 8.58], [8.71, 8.27, 0.73]]}}, "density": {"method": "The volume that VASP's r²SCAN+rVV10 gave after the learned potential's quench.", "known_error": "It was 4% from the measured density (root mean square) in 45 oxide glasses and dense films.", "g_per_cm3": 5.83}, "thermal_conductivity": {"method": "Calculated by the harmonic theory of Allen and Feldman, in r²SCAN+rVV10 without spin, by our plane-wave PAW DFT code. That relaxed the cell's atoms again at its volume, to 0.003 eV/Å, and found its force constants by perturbation theory, at 500 eV and Γ. They were interpolated to 4×4×4 wavevectors, with the long-ranged forces of the Born charges. A mode's diffusivity sums its couplings to the others by the heat flux, and we gave that sum's delta function a Gaussian's standard deviation of 1.2 meV, which is four spacings of the lower half of the modes. The modes have Bose–Einstein statistics, and the structure is frozen at every temperature. Anharmonicity, the long free paths of sound waves, any electrons' heat and a film's interfaces are left out.", "known_error": "It usually reads low, and it failed its check on films. For about 55 bulk oxide glasses at room temperature, it gave a median 0.8 of the measured value, and 0.65 to 1.1 for eight in ten. About a quarter of those were measured as diffusivities, which we multiplied by our own heat capacities. For 19 oxide and nitride films the median was 0.8 too, but that range was 0.5 to 1.6, and it predicted the changes between one laboratory's films no better than assuming none. In–Zn and In–Ga–Zn oxides read 0.45 to 0.75, and no oxide of Hf or Zr could be checked. Other temperatures are nearly unchecked, and the cold values can be much lower still, as Si₃N₄'s was at 100 K.", "at_300_k_w_per_m_k": 0.844, "along_x_y_and_z_at_300_k_w_per_m_k": [0.829, 0.861, 0.842], "by_temperature_w_per_m_k": {"100 K": 0.435, "150 K": 0.593, "200 K": 0.706, "250 K": 0.787, "300 K": 0.844, "400 K": 0.915, "500 K": 0.955, "600 K": 0.978}}, "dielectric_response": {"method": "Perturbation theory in r²SCAN+rVV10 by our DFT code, on a shifted 2×2×2 mesh, with the ions' part from the harmonic modes at Γ. One soft mode can dominate that part in a cell.", "known_error": "These weren't themselves checked against measurements. In 356 oxide cells both constants were a median 2% above those of a method in VASP, whose static constant erred by about 25% against measured oxides. That one was 1.6 to 1.8 times too high for five of nine films with much La or Zr, and only 0.4 to 0.6 of the four highest measured constants, those of Nb₂O₅, SrTa₂O₆, LaLuO₃ and a bismuth borate.", "electronic_dielectric_constant": 3.91, "static_dielectric_constant": 13.2, "mean_born_charges_e": {"Al": 2.86, "In": 3.3, "O": -2.05, "Sn": 4.05, "Zn": 2.12}}, "run_times": ["r²SCAN+rVV10 relaxation, perturbation theory with a field and Allen–Feldman sums in our DFT code (97 atoms): 484 s on 16 vCPUs (AMD EPYC)."]}